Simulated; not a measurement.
{"defect": "Ti in place of Zr", "place": "2.8 Å from the electrode's outer plane at interface 1", "stack": "orthorhombic Hf₀.₅Zr₀.₅O₂ between TiN(111) electrodes", "series": ["Ti in place of the oxide's cation, in a stack of orthorhombic Hf₀.₅Zr₀.₅O₂ between TiN(111) electrodes, by its depth", "Impurities in place of the oxide's cation at interface 1, in a stack of orthorhombic Hf₀.₅Zr₀.₅O₂ between TiN(111) electrodes, by the element", "Ti in place of the oxide's cation at the interface, for orthorhombic Hf₀.₅Zr₀.₅O₂ between electrodes, by the electrode"], "model": "The clean cell has 356 atoms and an area of 160 Å², with sides of 15.2 and 10.5 Å. It repeats the electrode and the oxide with no vacuum, so it's a shorted capacitor with two interfaces, whose outer planes of metal are 17.9 Å apart. The electrode is 7 atomic planes of rock-salt TiN(111), ending in Ti. It's strained by +1.6% and +1.3% in the plane, to fit the oxide, which has r²SCAN's lattice. The oxide has its exact formula, with no further oxygen for the electrode. Its interior is polarised across the layers, from interface 2 towards interface 1, and its planes of Hf and Zr alternate. From interface 1 to 2, its planes of 12 cations have 12, 24, 24, 24, 24, 24 and 12 O atoms before, between and after them. The learned potential PET-MAD annealed its faces from 2200 K, with springs that kept the electrode whole and the layers from mixing. r²SCAN took the lowest of 3 such stacks, tried 28 local disturbances on it (none of the last round lowered it by over 0.06 eV), and relaxed its atoms and period. It is one model, and a real interface has many structures.", "method": "Plane-wave PAW DFT, with waves that fade out about a cutoff of 510 eV and end at 561, a shifted 2×2×1 k-mesh and 0.2 eV of Gaussian smearing, extrapolated to none. The meta-GGA r²SCAN relaxed all the atoms. The screened hybrid HSE06, the meta-GGA LAK and the GGA PBEsol are single points on its structures. Each functional's last run had a search for lower electronic states, and a free spin unless a note says otherwise. A hybrid gives the oxide the widest gap of these, and is the least suited to the metal. The learned potential PET-MAD relaxed 12 starts at this site. r²SCAN relaxed 4 of the resulting forms. Before r²SCAN's lowest form was chosen, another learned potential relaxed 64 distortions of the best so far, and r²SCAN relaxed 3 of the new forms that it gave. The lattice is the clean stack's. Every formation energy includes r²SCAN's step to a 4×4×1 mesh, which is +0.03 eV. The oxide's band edges are its bulk's in the same functional, lined up by the potential at its inner atoms. The cell is neutral, so any charge on the defect comes from the electrodes, whose Fermi level sets it. Every value is for this cell's 6.3 × 10¹³ defects per cm², with no correction to a lone defect. Inside the oxide that density favours smaller charges, lowers a positive defect's levels and raises a negative one's. No value has vibrations or temperature.", "known_errors": "Against 10 measured barriers for electrons, in stacks with stoichiometric interfaces, HSE06 was 1.34 eV off on average (42% of their size), mostly too low. That failed our check, as it did no better between like cases than predicting no change. Against 8 measured barriers for electrons, in stacks with oxidised interfaces, HSE06 was 0.80 eV off on average (25% of their size), mostly too low. That failed our check, as it did no better between like cases than predicting no change. A defect's shift of the barrier had the measured sign in 9 of 9 cases in HSE06, as a median over sites, though 7 of those medians were under 0.1 eV. No formation energy or size of a shift was checked. Where this model's barriers differ from a real gate's, a defect inside the oxide can take another charge there, and its energy differs by about its charge times that. In r²SCAN, doubling the cell's area (at one k-point) lowered the formation energies of charged defects inside the oxide by 0.07 to 0.21 eV in HfO₂ (four cases, averaging 3.5% of their mean size) and by 0.4 to 0.5 eV in SiO₂ (three, 23%). It moved two in amorphous Al₂O₃ by −0.1 and +0.7 eV, the second of which had rebuilt the small cell's glass, and two at an interface by up to 0.06 eV. A harder search, from other random starts, agreed within 0.02 eV in 22 of 23 sampled cases, and lowered one O vacancy in a glass by 1.4 eV (23%). Both used only PET-MAD. Further starts from another learned potential lowered 5 of 50 cases by over 0.1 eV, by a median of 0.4 eV (19%) and up to 4.8, and the method says whether this case had those. No search annealed, so a lower form can still be missed, above all in a glass.", "notes": ["In r²SCAN O147 has left its site, 1.3 Å from the electrode's outer plane at interface 1, for a place 2.9 Å away and 1.1 Å from the electrode's outer plane at interface 1. So the values are of the defect together with that rearrangement.", "In LAK, r²SCAN and PBEsol the oxide's inner atoms hold a little charge at the Fermi level, in the tails of the electrode's states or in states of their own.", "In LAK and r²SCAN the spins of far atoms differ from the clean stack's, which adds noise to that energy.", "HSE06 gave no result. It ran out of memory or crashed, on the largest machine too."], "conventions": "A formation energy exchanges atoms with hcp Ti and hcp Zr. A solid element has its r²SCAN structure and no spin, and a hybrid's energy for a metal is a doubtful zero. Edges and peaks count from the Fermi level, and the near atoms' places from the defect, with z rising through the oxide from interface 1 to 2. The barrier runs from the Fermi level to the oxide's conduction edge. The bands' shift fades towards a far electrode because the two are shorted. The barrier's shift follows that of the bands back to the nearer interface, and a positive one raises the electrode's effective work function. A peak is one in the density of Kohn–Sham states on the oxide's atoms near the defect, between −5 and +2.8 eV, and isn't a charge transition level. An orbital of both spins that lay wholly on those atoms would count as two states.", "the_site_in_the_clean_stack_in_r²SCAN": [{"atom": "Zr160", "bonds_angstrom": ["O 2.10", "O 2.19", "O 2.20", "O 2.20", "O 2.27", "O 2.36"], "bader_charge": 2.05}], "formation_energy_eV": {"LAK": 0.35, "r²SCAN": 0.49, "PBEsol": 0.77}, "electron_barrier_of_the_clean_interface_eV": {"LAK": 0.5, "r²SCAN": 0.49, "PBEsol": 0.39}, "shift_of_that_barrier_eV": {"LAK": 0.06, "r²SCAN": 0.05, "PBEsol": 0.04}, "agreement_of_the_functionals": {"formation_energy": "the same sign in all, with a spread of 0.42 eV, or 78% of its mean size", "shift_of_the_barrier": "the same sign in all, with a spread of 0.02 eV"}, "relaxed_structure": {"r²SCAN": {"bonds_angstrom": {"Ti357": {"O147": 1.93, "O174": 2.06, "O169": 2.09, "O183": 2.14, "O184": 2.15}}, "new_bonds_between_host_atoms_angstrom": {"Ti131–O147": 2.11, "Ti135–O147": 2.1}, "broken_bonds_angstrom": {"Ti133–O147": 4.7, "Ti136–O147": 3.55, "O147–Zr157": 4.78}, "largest_move_of_a_host_atom_angstrom": {"within 5 Å": 2.9, "beyond": 0.06}, "near_atoms_angstrom": {"Ti357": [0.0, 0.0, 0.0], "O147": [-0.69, -0.71, -1.66], "O174": [-1.34, -1.29, 0.87], "O169": [-1.36, 1.3, 0.9], "O183": [1.2, -1.32, 1.19], "O184": [1.2, 1.31, 1.21], "O148": [2.19, -0.91, -1.51], "Ti132": [-0.75, 1.0, -2.84], "O143": [-2.07, 1.88, -1.68], "Hf192": [-2.44, -0.05, 2.17], "Hf196": [2.57, 0.02, 2.13], "Hf194": [-0.22, -2.62, 2.07], "Hf193": [-0.22, 2.62, 2.09], "Ti135": [0.76, -1.67, -2.83], "Zr157": [2.42, 2.64, -0.24], "Zr159": [2.46, -2.6, -0.3], "Ti136": [2.3, 0.91, -2.72]}}}, "other_minima_without_the_electronic_search": {"r²SCAN": [{"eV_higher": 0.05, "bonded_to": "six O", "spin_in_the_oxide_muB": 1.5}, {"eV_higher": 0.17, "bonded_to": "five O and one Ti", "spin_in_the_oxide_muB": 0.7}, {"eV_higher": 0.51, "bonded_to": "four O"}]}, "electrons": {"LAK": {"oxide_edges_nearest_the_defect_in_the_clean_stack_eV": {"valence": -4.08, "conduction": 0.5}, "those_edges_as_the_layer_of_defects_shifts_them_eV": {"valence": -4.07, "conduction": 0.5}, "peaks_that_it_adds_in_that_gap": [{"eV": -0.65, "state": "filled", "states_on_the_near_atoms": 1.0, "mostly_on": ["Ti357", "Zr157"]}], "bader_electrons_gained_by_the_electrode": -0.02, "bader_charges": {"Ti357": 1.85, "O147": -1.39, "O174": -1.36, "O169": -1.38, "O183": -1.41, "O184": -1.43}, "their_changes_from_the_clean_stack": {"O147": 0.07, "O174": 0.03, "O169": 0.01, "O183": 0.0, "O184": -0.02}, "spin_on_the_near_atoms_muB": 0.42, "shift_of_the_oxide's_bands_eV_by_distance_from_that_interface": {"4 Å": 0.01, "7 Å": 0.04, "10 Å": 0.03, "12 Å": 0.02, "14 Å": 0.02}}, "r²SCAN": {"oxide_edges_nearest_the_defect_in_the_clean_stack_eV": {"valence": -3.96, "conduction": 0.49}, "those_edges_as_the_layer_of_defects_shifts_them_eV": {"valence": -3.95, "conduction": 0.5}, "peaks_that_it_adds_in_that_gap": [{"eV": -1.53, "state": "filled", "states_on_the_near_atoms": 0.4, "mostly_on": ["Zr157", "Ti357"]}, {"eV": -0.52, "state": "filled", "states_on_the_near_atoms": 1.0, "mostly_on": ["Ti357", "Zr157"]}], "bader_electrons_gained_by_the_electrode": -0.08, "bader_charges": {"Ti357": 1.82, "O147": -1.36, "O174": -1.33, "O169": -1.35, "O183": -1.39, "O184": -1.41}, "their_changes_from_the_clean_stack": {"O147": 0.07, "O174": 0.04, "O169": 0.01, "O183": 0.0, "O184": -0.03}, "spin_on_the_near_atoms_muB": 0.44, "shift_of_the_oxide's_bands_eV_by_distance_from_that_interface": {"4 Å": 0.01, "7 Å": 0.04, "10 Å": 0.03, "12 Å": 0.02, "14 Å": 0.02}}, "PBEsol": {"oxide_edges_nearest_the_defect_in_the_clean_stack_eV": {"valence": -3.48, "conduction": 0.39}, "those_edges_as_the_layer_of_defects_shifts_them_eV": {"valence": -3.48, "conduction": 0.39}, "peaks_that_it_adds_in_that_gap": [{"eV": 0.05, "state": "at the Fermi level", "states_on_the_near_atoms": 1.7, "mostly_on": ["Ti357", "Zr157"]}], "bader_electrons_gained_by_the_electrode": -0.15, "bader_charges": {"Ti357": 1.77, "O147": -1.3, "O174": -1.27, "O169": -1.3, "O183": -1.33, "O184": -1.36}, "their_changes_from_the_clean_stack": {"O147": 0.08, "O174": 0.04, "O169": 0.01, "O183": 0.0, "O184": -0.03}, "spin_on_the_near_atoms_muB": 0.81, "shift_of_the_oxide's_bands_eV_by_distance_from_that_interface": {"4 Å": 0.01, "7 Å": 0.03, "10 Å": 0.03, "12 Å": 0.02, "14 Å": 0.01}}}, "run_times": ["search of the defect's forms with the learned potential PET-MAD (356 atoms): 156 s on 16 vCPUs (AMD EPYC).", "relaxation with r²SCAN (356 atoms): 15 s on one H200.", "single point with r²SCAN (356 atoms): 3,447 s on 32 vCPUs (AMD EPYC).", "relaxation with r²SCAN, 5 runs (356 atoms): 1,494 to 5,601 s each on 32 vCPUs (AMD EPYC, AMD EPYC 9755, Intel Xeon).", "relaxations with a learned potential, and not DFT (356 atoms): 11 s on one shared H100.", "relaxation with r²SCAN, 3 runs (356 atoms): 70 to 112 s each on one H100.", "single point with r²SCAN, 2 runs (356 atoms): 107 to 143 s each on one H100.", "single point with r²SCAN (356 atoms): 243 s on one H200.", "single point with HSE06 (356 atoms): 2,699 s on one H200.", "single point with HSE06, with no result as it ran out of memory: 1,204 s on one H100.", "run in the DFT code that needed a larger machine (356 atoms): 7,624 s on 60 vCPUs (AMD EPYC).", "single point with LAK (356 atoms): 6,548 s on 32 vCPUs (AMD EPYC).", "single point with LAK (356 atoms): 162 s on one H100.", "single point with PBEsol (356 atoms): 561 s on 32 vCPUs (AMD EPYC).", "single point with PBEsol (356 atoms): 47 s on one H100."]}